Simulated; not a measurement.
{"step": "CoH(PF3)4* → Co(PF3)4* + H*", "face": "CoSi₂(111)", "about": "Part of a network of reactions for the thermal atomic layer deposition of CoSi2 on itself. The slab was cut from the crystal at rev-vdW-DF2's lattice (a = 5.349 Å), and is 10.7 Å thick, with its lowest 50% of atoms held and Si outermost. In rev-vdW-DF2 it had the lowest surface energy of 18 endings of 9 low-index faces that aren't polar, each in its smallest cell, at chemical potentials midway between those of the film's equilibria with its two neighbouring solids. In rev-vdW-DF2's tests of this slab with Cl, CO and an adatom, a finer k-mesh than the energies' moved an energy of adsorption by up to 0.02 eV (1.6%), a wider cell (where the site was the same) by 0.01 eV (1.2%), and more held layers by 0.09 eV (7.5%), where the percentages are of those energies' mean size.", "method": "Plane-wave PAW DFT in our DFT code. rev-vdW-DF2 made the structures and vibrations, from starts that learned potentials proposed, and r²SCAN+rVV10, optB88-vdW and RPBE are single points on those structures. optB88-vdW is close kin to rev-vdW-DF2, so their agreement shows little, and RPBE has no dispersion, so it binds large fragments too weakly. A star marks what is adsorbed. Each fragment is alone in its cell on a clean face, where a film that grows is crowded and rough. Energies are electronic, with no zero-point energy unless they say so. The slab is Co48Si96, with its lowest 72 atoms held, in a cell of 1.49 nm² by 32.5 Å, with a dipole correction. Its k-mesh is 2×2 shifted for structures and 3×3 shifted for energies, which are extrapolated from a Gaussian smearing of 0.2 eV. Each energy had a search for lower electronic states. rev-vdW-DF2's also tested for a magnet, and the other methods have spin only where it found one. Wavenumbers are with the slab held still, so by the reduced mass the stretch of a bond to one of its atoms is too low, by up to about half where that atom is much the lighter. Reactants and products are each at their lowest found, and apart, from runs that aren't among those timed here. For a metal complex that any cycle doses, a whole silane, H2, O2, O3 and N2O, that is only among the forms in which it lands from the gas. Free molecules and solids were relaxed in rev-vdW-DF2 too, in cells and meshes of their own, and each method has one cutoff for them and the slab. Atoms count as bonded within 1.22 times the sum of their covalent radii plus 0.1 Å, and hollows of different stacking aren't told apart.", "search": "The learned potential PET-MAD began 18 scans and 40 guesses with the bonds half made, and refined the lowest, which it also tried at 24 other places. Another learned potential climbed from 32 copies of the lowest tops. DFT tried 4 of the lowest paths, and a lower one may exist. Moves between sites and conformers are taken to be faster than the step. One calculator jumped between all these structures, which is the likely cause of any warning on its trajectory's energy.", "known_errors": ["Against 15 barriers of small molecules on Ru, Rh, Ir and NiAl, derived from measurements (three are those of functionals that match molecular beams, one of them RPBE), the mean absolute error was 0.41 eV (46% of the mean size) in rev-vdW-DF2, 0.50 (55%) in r²SCAN+rVV10, 0.35 (39%) in optB88-vdW and 0.16 (18%) in RPBE. On average rev-vdW-DF2 put the 7 from the gas 0.56 eV (77%) too low, the 5 splittings on the surface 0.29 eV (31%) too low and the 3 recombinations 0.28 eV (22%) too high. In rev-vdW-DF2, 29 differences between them of over 0.2 eV (0.87 on average) were 58% off, and 86% had the right sign. So rev-vdW-DF2 missed our pass mark (0.2 eV and 25%, with differences under 50% off and 85% right in sign). RPBE met it. Trends between faces are barely tested. No measured case had a halogen, a precursor or a large ligand, or was on Mo or a silicide.", "In all 26 whole reactions that were checked against tabulated enthalpies (of metal halides, carbonyls and RuO₄), all four methods put the way from the gaseous precursor to the film too far uphill, by a mean 1.6 to 1.9 eV a molecule (47% to 57% of the mean size). Their spread doesn't show this error, and how it's shared among the steps is unknown.", "A random 162 steps were searched again on PET-MAD alone, about three times as hard and from another seed. In rev-vdW-DF2 its top was over 0.1 eV lower (about 14% of a typical barrier) in 24, and that much higher in 11. Only 10 of the lower ones were converged saddles that lead to the products, and those were at most 0.5 eV lower.", "As a test of the program alone, VASP made r²SCAN+rVV10 single points on the same structures for 1099 steps of smaller fragments without spin. Its barriers differed from our DFT code's by a mean 0.004 eV (0.6% of their mean size), and by at most 0.03."], "outcome": "The top is a saddle that was converged on DFT's forces, with a negative curvature along its mode. DFT relaxations from its two sides gave the structures before and after it. Those could stop at 0.05 eV/Å, so either may be a shelf and no true minimum.", "top_above_the_reactants_eV": {"rev-vdW-DF2": 0.88, "r²SCAN+rVV10": 0.97, "optB88-vdW": 0.88, "RPBE": 1.32, "range": "0.44 eV, 43% of their mean size (0.09 eV without RPBE)"}, "top_above_the_free_molecule_eV": {"rev-vdW-DF2": 0.33, "r²SCAN+rVV10": 0.36, "optB88-vdW": 0.13, "RPBE": 1.59, "range": "1.46 eV, 242% of their mean size (0.23 eV without RPBE)", "signs": "agree"}, "reaction_energy_eV": {"rev-vdW-DF2": 0.26, "r²SCAN+rVV10": 0.3, "optB88-vdW": 0.21, "RPBE": 0.64, "range": "0.43 eV, 122% of their mean size (0.09 eV without RPBE)", "signs": "agree"}, "rates": {"about": "By transition-state theory, at kT/h over the highest in free energy of the top and the two sides, with no tunnelling, diffusion or count of equivalent paths. Where two fragments meet, a constant is per site, and is to be multiplied by both coverages. The adsorbate's atoms vibrate harmonically on a rigid slab, with imaginary modes and those under 50 cm⁻¹ raised to that, which understates the entropy of what is loosely bound.", "°C": [200, 300, 400], "forward": {"rev-vdW-DF2_zero_point_change_to_the_top_eV": -0.15, "rev-vdW-DF2_prefactor_over_the_top_at_300_°C_per_s": "9.1e+12", "log10_rate_constant_per_s": {"rev-vdW-DF2": [5.1, 6.6, 7.6], "r²SCAN+rVV10": [4.2, 5.8, 6.9], "optB88-vdW": [5.1, 6.6, 7.6], "RPBE": [0.3, 2.6, 4.3], "range": [4.8, 4.0, 3.3], "range_without_RPBE": [0.9, 0.8, 0.7]}}, "backward": {"rev-vdW-DF2_zero_point_change_to_the_top_eV": -0.13, "rev-vdW-DF2_prefactor_over_the_top_at_300_°C_per_s": "1.6e+14", "log10_rate_constant_per_s": {"rev-vdW-DF2": [8.9, 9.9, 10.6], "r²SCAN+rVV10": [8.4, 9.5, 10.3], "optB88-vdW": [8.4, 9.5, 10.3], "RPBE": [8.2, 9.3, 10.1], "range": [0.7, 0.6, 0.5], "range_without_RPBE": [0.5, 0.4, 0.3]}}, "from_the_gas": {"about": "Of an ideal gas that is trapped at every collision, and then either leaves or takes this step, on 15 sites a nm².", "collisions_per_site_and_s_at_10_Pa": [4000.0, 3600.0, 3300.0], "log10_chance_per_collision": {"rev-vdW-DF2": [-7.3, -6.6, -6.2], "r²SCAN+rVV10": [-7.6, -6.9, -6.4], "optB88-vdW": [-5.2, -4.9, -4.7], "RPBE": [-20.7, -17.8, -15.6], "range": [15.5, 12.9, 10.9], "range_without_RPBE": [2.4, 2.0, 1.7]}}}, "in_rev-vdW-DF2": {"apart": {"CoH(PF3)4*": "no bond to the slab", "Co(PF3)4*": "Co to 1 Si", "H*": "H to 1 Co and 1 Si"}, "along_the_path": {"before": {"eV_against_the_top_on_the_structures_mesh": -0.84, "parting_Co1–H18_Å": 1.5, "bonded": "no bond to the slab"}, "top": {"eV_against_the_top_on_the_structures_mesh": 0.0, "parting_Co1–H18_Å": 2.12, "bonded": "no bond to the slab"}, "after": {"eV_against_the_top_on_the_structures_mesh": -0.35, "parting_Co1–H18_Å": 3.4, "bonded": "H to 1 Co and 1 Si"}}, "at_the_top": {"bonds_to_the_slab_Å": "none, and the nearest contact is 1.86 Å", "own_bonds_Å": {"Co1–P3": 2.07, "F2–P3": 1.59, "P3–F4": 1.59, "P3–F5": 1.59, "Co1–P7": 2.07, "F6–P7": 1.59, "P7–F8": 1.59, "P7–F9": 1.59, "Co1–P11": 2.07, "F10–P11": 1.59, "P11–F12": 1.59, "P11–F13": 1.59, "Co1–P15": 2.09, "F14–P15": 1.58, "P15–F16": 1.58, "P15–F17": 1.58}, "bader_charge_e": -0.5, "bader_charges_e": {"Co1": 0.01, "F2": -0.81, "P3": 2.29, "F4": -0.82, "F5": -0.79, "F6": -0.81, "P7": 2.29, "F8": -0.81, "F9": -0.79, "F10": -0.81, "P11": 2.29, "F12": -0.81, "F13": -0.79, "F14": -0.79, "P15": 2.41, "F16": -0.79, "F17": -0.79}, "work_function_eV": {"clean": 5.15, "with_it": 5.57}, "largest_move_of_a_slab_atom_Å": 0.32, "wavenumbers_cm-1": "836i 4i 9 11 33 33 42 45 45 52 53 53 65 78 91 91 164 179 180 203 209 209 212 215 216 319 338 338 340 340 350 359 359 382 385 385 488 489 489 496 522 527 768 768 780 790 791 791 797 798 804 847 847 861", "structure_Å": "Co1 0.00 0.00 3.60; F2 -2.53 -1.77 2.75; P3 -1.09 -1.75 3.42; F4 -0.51 -3.02 2.66; F5 -1.51 -2.51 4.75; F6 2.80 -1.28 2.72; P7 2.06 -0.06 3.42; F8 2.87 1.10 2.69; F9 2.93 -0.07 4.75; F10 -0.29 3.07 2.72; P11 -0.98 1.82 3.42; F12 -2.39 1.93 2.69; F13 -1.41 2.57 4.75; F14 0.66 -1.20 6.47; P15 0.00 0.00 5.69; F16 0.71 1.18 6.46; F17 -1.38 0.03 6.46; H18 0.01 0.00 1.49"}}, "notes": ["CoH(PF3)4* is taken as it lands from the gas, with no full bond from its Co to the slab. A form with one may be much lower, and may be the one in which it lands on another face.", "Whatever has over nine atoms other than H is in a wider cell than the rest. Each energy is taken against its own cell's clean slab.", "In RPBE the reactant lies above the free molecule at this structure, so that method's rates here mean little."], "doubts": ["Some of these results are doubtful; see the notes after them."], "notes_on_the_results": {"doubts": ["Co(PF3)4* moves an atom of the slab by 0.82 Å, so it doesn't simply lie on the face as that was cut."]}, "run_times": ["a search for a fragment's poses with the learned potential PET-MAD (162 atoms): 2,260 s on 16 vCPUs (Intel Xeon).", "a search for a step's saddles with the learned potential PET-MAD (162 atoms): 1,853 s on 16 vCPUs (AMD EPYC).", "rev-vdW-DF2 search for a saddle and its ends in our DFT code, with the learned potential PET-MAD choosing the steps, 2 runs (162 atoms): 1,421 to 3,954 s each on 16 vCPUs (AMD EPYC, Intel Xeon).", "rev-vdW-DF2 relaxation of a slab in our DFT code (144 atoms): 66 s on 16 vCPUs (AMD EPYC).", "rev-vdW-DF2 single point on a slab in our DFT code, with a search for lower electronic states, 2 runs (144 atoms): 60 to 1,270 s each on 16 vCPUs (AMD EPYC).", "r²SCAN+rVV10 single point on a slab in our DFT code, with a search for lower electronic states, 2 runs (144 to 162 atoms): 393 to 465 s each on 16 vCPUs (AMD EPYC).", "optB88-vdW single point on a slab in our DFT code, with a search for lower electronic states, 2 runs (144 to 162 atoms): 122 to 212 s each on 16 vCPUs (AMD EPYC, Intel Xeon).", "RPBE single point on a slab in our DFT code, with a search for lower electronic states, 2 runs (144 to 162 atoms): 95 to 242 s each on 16 vCPUs (AMD EPYC, Intel Xeon).", "searches for saddles and their ends with a learned potential, and not DFT (162 atoms): 16 s on one shared H100.", "a run of our DFT code that needed more memory (162 atoms): 994 s on 16 vCPUs (AMD EPYC).", "rev-vdW-DF2 single point on a slab in our DFT code, with a search for lower electronic states (162 atoms): 479 s on 32 vCPUs (AMD EPYC).", "rev-vdW-DF2 force constants of an adsorbate by finite differences in our DFT code, 3 runs (162 atoms): 1,067 to 1,505 s each on 16 vCPUs (AMD EPYC, Intel Xeon)."]}